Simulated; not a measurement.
{"formula": "W4Mo5", "space_group": "I4/mmm", "property": "orbital make-up of the electronic states", "method": {"name": "r²SCAN, with Löwdin's projections of the states", "program": "our DFT code", "known_error": "In our tests on 61 crystals, our DFT code and VASP agreed within 0.05 eV on a centre and 1 point on a share nine times in ten, but another choice of orbitals often changes a share by 10 to 60% of itself, and typically moves a centre by 0.1 eV, or by 0.3 for an early metal's d and 0.7 for a metal's p."}, "notes": ["Our DFT code projects the states on free atoms' orbitals, made orthogonal by Löwdin's method, and our own script averages over energy, so counts and shares are approximate.", "A shell's centre is the mean energy of the middle 80% of its filled states, over all its element's atoms, and its marks are the means around their 10% and 90% points. Its count includes its share of the bonds, so a formally empty shell has one too.", "Energies are from the Fermi level, and states are counted down to −17 eV. A shell may have gaps between its marks, so its centre is a mean and needn't be a level. Weight in a distant band can pull a mark far out, and the centre too.", "Densities of states are of both spins, and are converged to about 5%, except beside narrow peaks and in dips. Those at the Fermi level are averaged over about 0.1 eV, so beside a steep edge they take in its tail.", "The rest of the states lies in shells that aren't named, such as most elements' outer s, or in no orbital, as between the atoms. Most metals' empty p shells aren't projected on, so their neighbours' counts and shares take in part of that weight.", "These states are calculated without spin–orbit coupling, which would split W 5d."], "structure": {"cell": {"a": 9.476, "c": 3.157}, "sites": [["W", "8h", 0.3333, 0.3333, 0], ["Mo", "2a", 0, 0, 0], ["Mo", "8i", 0.3333, 0, 0]], "relaxed_in": "r²SCAN", "starting_structure": "a calculated one from the Alexandria database"}, "values": {"filled_shells": {"W 5d": {"electrons_per_atom": 4.8, "centre_eV": -3.16, "lower_mark_eV": -5.1, "upper_mark_eV": -1.2}, "Mo 4d": {"electrons_per_atom": 5.2, "centre_eV": -3.06, "lower_mark_eV": -5.1, "upper_mark_eV": -1.2}}, "states_at_the_fermi_level_per_eV_per_atom": 0.44, "mean_states_per_eV_per_atom_in_ranges_from_the_fermi_level": {"−1.5 to 0 eV": 0.5, "−0.3 to 0 eV": 0.44, "0 to 0.3 eV": 0.55, "0 to 1.5 eV": 0.81}, "shares_at_the_fermi_level_percent": {"Mo 4d": 52, "W 5d": 34, "the rest": 13}, "states_at_the_fermi_level_per_eV_per_atom_of_its_element": {"W 5d": 0.34, "Mo 4d": 0.41}}, "ground_state": {"method": "r²SCAN", "program": "our DFT code", "energy_above_hull_meV_per_atom": 10, "magnetic_order": "none"}, "notes_on_the_results": {"notes": ["Within 1.5 eV of the Fermi level the density of states, per eV and atom and averaged over about 0.1 eV, is highest (1.11) at the upper end of that range. Within 1.5 eV of the Fermi level it is lowest (0.41) at −0.85 eV."]}, "run_times": {"this_property": ["Our DFT code, r²SCAN single point with density of states (9 atoms, 12×12×12 k-mesh, 22×22×22 k-mesh for the density of states): 48 s on 16 vCPUs (AMD EPYC)."]}}